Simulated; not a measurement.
{"property": "XPS core-level shifts at a defect", "host": "4H-SiC", "formula": "SiC", "space_group": "P6_3mc", "defect": "F on a site of C next to a vacancy of C", "symbol": "F_C–v_C(-1)", "charge": -1, "series": ["Core-level shifts of F in 4H-SiC", "Core-level shifts of the host's atoms around a guest on a site of C next to a vacancy of C in 4H-SiC"], "method": "Every value is calculated by DFT, and not measured, in the plane-wave PAW program VASP 6.6.1. The cell has 160 sites, on a lattice from r²SCAN in our DFT code, with one mean-value k-point, a cutoff of 410 eV and the PAW files C, F and Si_GW. The start is the lowest state of this charge in an earlier search of many sites, shapes and spins, in r²SCAN and HSE06. Its relaxation is in the meta-GGA r²SCAN, as a closed shell. That state's bonds, charges and core levels are used to choose at most three atoms, within 5.5 Å of the defect. On that structure, r²SCAN, the screened hybrid HSE06 and the GGA PBEsol give each one's binding energy as the difference of two total energies (ΔSCF), without and with a whole core hole. Its electron leaves the cell, the valence electrons relax, and the atoms and the other core electrons are held. The hole has no spin, and there is no spin–orbit coupling. Such an energy holds a constant of the PAW file, so only its shift is given, from a reference in the same supercell. Our own code aligns each cell with the perfect one by its far atoms' core levels, and takes out the potential of a charged defect's images, as Kumagai and Oba's point charges (Phys. Rev. B 89, 195205) in the crystal's calculated static permittivity. Bader charges are from critic2, with the smooth valence density summed in the whole density's basins, so they can differ from all-electron ones. The warm-ups start from neutral atoms' density, which in a charged cell draws a harmless warning from VASP's mixer (BRMIX).", "definitions": "A positive shift is to a higher binding energy. It's that between two peaks of one sample, with one Fermi level, in the limit of few defects. A defect that moves the Fermi level also moves all the peaks together, which isn't counted. A charged defect's own potential is counted, with no screening by free carriers or by a nearby defect of the other sign. The initial-state part is from the Kohn–Sham core level in the ground state, and the screening part is the rest, which is negative where the electrons screen the hole better than at the reference. The final state is the one that an SCF with a closed shell reached, and there are no satellites, widths or intensities. Few atoms lie beside a dilute defect, so a shift doesn't show that its peak could be seen. A small v is a vacancy.", "lab_check": "This method missed its lab check, whose mark was a mean miss of 25%. On 36 shifts of a host's atom with one or two known bonds changed, r²SCAN's mean miss was 0.63 eV, or 56% of the measured shifts' mean size (59% in HSE06 and 52% in PBEsol). Of the 34 that were measured at 0.3 eV or more, it gave 33 the right sign and 1 almost no shift, but it gave the smaller shift of Si–H in silicon the wrong sign. All are lines of O, C, Si, Ge or As, so no metal's line was checked, and none was measured at a lone defect in a bulk crystal. They are of the same bond at a surface, at an interface or in a film, where its strain, screening and charge differ. Our shift was too large in 13 of the 14 where our defect was charged (mostly O–H), and too small in 15 of the 22 where it was neutral. On 6 shifts between two forms of a guest, mostly in heavily doped or implanted samples, r²SCAN's mean miss was 2.55 eV (89%), with every sign right. Most of that miss is from two shifts in SiO₂ between forms of opposite charge, which it made about 2.5 times too large.", "known_error": "In our tests in r²SCAN, a cell about twice as large moved 35 shifts at 16 charged defects by a mean 0.02 eV (1.5% of their mean size) and at most 0.08, and 12 shifts at 6 neutral ones by a mean 0.04 eV (6%) and at most 0.15, at a deep defect in silicon. A cutoff of 600 eV with harder PAW files for the light elements moved 20 shifts by a mean 0.01 eV (0.7%). Like atoms' core levels in the perfect cells differ by up to 0.04 eV, and mostly by under 0.01, so a shift of under 0.1 eV means little. Searching 61 defects again, with three times the random moves, found a lower state at 7 of their 183 stable charges (4%).", "notes": ["In our tests on a few gas molecules, the frozen core of this PAW file for Si made Si 2p shifts about 10% larger than all-electron ΔSCF's in PySCF with bonds to F or Cl, and about 20% with bonds to O."], "lines": [{"line": "F 1s", "atom": "F1", "which": "the defect's own F", "neighbours_in_r²SCAN": "1 Si at 1.62 Å", "Bader_charge_in_r²SCAN_e": -0.94, "against": "the line of F_C(+1) in the same crystal", "shift_eV": {"r²SCAN": -2.09, "HSE06": -2.09, "PBEsol": -1.98}, "agreement_between_methods": "The three methods agree on the sign. They span 0.11 eV, or 5% of their mean size.", "parts_in_r²SCAN_eV": {"initial_state": -2.18, "screening": 0.09}, "alignment_and_images_included_in_r²SCAN_eV": -0.72, "reference_sites_in_r²SCAN": [{"neighbours": "2 Si at 1.79 to 1.80 Å", "Bader_charge_e": -0.99}]}, {"line": "Si 2p", "atom": "Si2", "which": "the Si whose bonds the defect changes most, or one of several such, which is on or near a site of its own, 1.0 Å from the nearest part of the defect", "neighbours_in_r²SCAN": "2 C at 2.19 to 2.20 Å, 3 Si at 2.31 to 2.44 Å and 1 F at 2.58 Å", "Bader_charge_in_r²SCAN_e": 1.22, "against": "the line of Si on the same kind of site in the perfect crystal", "shift_eV": {"r²SCAN": -1.48, "HSE06": -1.35, "PBEsol": -1.3}, "shift_from_the_mean_line_of_all_its_sites_eV": {"r²SCAN": -1.46, "HSE06": -1.33, "PBEsol": -1.28}, "agreement_between_methods": "The three methods agree on the sign. They span 0.18 eV, or 13% of their mean size.", "parts_in_r²SCAN_eV": {"initial_state": -0.85, "screening": -0.63}, "alignment_and_images_included_in_r²SCAN_eV": -0.39, "reference_sites_in_r²SCAN": [{"share": 0.5, "neighbours": "4 C at 1.88 to 1.89 Å", "Bader_charge_e": 2.74, "shift_from_the_mean_eV": -0.02}, {"is_this_atom's": true, "share": 0.5, "neighbours": "4 C at 1.89 to 1.90 Å", "Bader_charge_e": 2.73, "shift_from_the_mean_eV": 0.02}]}, {"line": "C 1s", "atom": "C13", "which": "the C whose bonds the defect changes most, or one of several such, which is on or near a site of its own, 2.8 Å from the nearest part of the defect", "neighbours_in_r²SCAN": "4 Si at 1.85 to 2.20 Å", "Bader_charge_in_r²SCAN_e": -2.56, "against": "the line of C on the same kind of site in the perfect crystal", "shift_eV": {"r²SCAN": -0.86, "HSE06": -0.86, "PBEsol": -0.8}, "shift_from_the_mean_line_of_all_its_sites_eV": {"r²SCAN": -0.89, "HSE06": -0.88, "PBEsol": -0.83}, "agreement_between_methods": "The three methods agree on the sign. They span 0.06 eV, or 7% of their mean size.", "parts_in_r²SCAN_eV": {"initial_state": -0.51, "screening": -0.35}, "alignment_and_images_included_in_r²SCAN_eV": -0.38, "reference_sites_in_r²SCAN": [{"is_this_atom's": true, "share": 0.5, "neighbours": "4 Si at 1.88 to 1.90 Å", "Bader_charge_e": -2.73, "shift_from_the_mean_eV": -0.03}, {"share": 0.5, "neighbours": "4 Si at 1.89 Å", "Bader_charge_e": -2.73, "shift_from_the_mean_eV": 0.03}]}], "structure_in_r²SCAN": {"shape": "One F lies 0.79 Å from a 4-fold site of C, with 1 Si at 1.62 Å. A 4-fold site of C is empty, 3.39 Å from the F. Of the host's other atoms, these have drawn together: Si–Si from 3.08 to 2.43 Å, Si–Si from 3.08 to 2.31 Å and Si–Si from 3.08 to 2.44 Å. The empty site of C is of kind 2 of 2, which has 4 Si at 1.89 Å in the perfect crystal. The site of C that holds F is of kind 2 of 2, which has 4 Si at 1.89 Å in the perfect crystal.", "largest_force_eV_per_Å": 0.02, "triplet_above_the_closed_shell_at_this_structure_and_k_point_eV": 1.25, "nearest_and_most_shifted_atoms": {"columns": "atom, x, y and z (Å from the defect's middle), Bader charge (e), and initial-state shift (eV; C 1s, F 1s and Si 2p) from its own site in the perfect crystal, or for one of the defect's own atoms from its reference", "rows": ["F1 0.554 1.591 0.205 -0.94 -2.18", "Si2 -0.703 -0.666 0.206 +1.22 -0.85", "Si3 0.924 3.126 0.558 +2.85 +0.21", "Si4 -0.578 -1.460 -2.084 +1.82 -0.79", "Si5 1.008 -2.377 0.511 +1.80 -0.78", "Si6 -2.174 -2.426 0.501 +1.72 -0.75", "Si7 1.138 0.933 -2.064 +2.11 -0.22", "Si8 2.542 0.126 0.226 +2.05 -0.34", "C9 -0.594 3.815 -0.190 -2.75 -0.41", "C10 0.980 2.904 2.382 -2.74 -0.34", "Si11 0.941 1.036 2.861 +2.70 -0.27", "C12 -2.096 0.966 -0.223 -2.55 -0.48", "C13 -0.564 0.078 2.266 -2.56 -0.51", "Si14 -2.069 2.772 0.424 +2.68 -0.19", "C15 2.497 3.740 -0.196 -2.76 -0.01", "C16 -0.555 -3.311 -2.673 -2.69 -0.16", "C17 2.591 -1.659 -0.239 -2.77 -0.58", "C18 -2.141 -0.685 -2.778 -2.75 -0.59", "Si19 -2.086 1.052 -2.072 +2.74 -0.57", "Si20 -3.651 0.167 0.409 +2.73 -0.59"]}, "references": {"F_C(+1)": "One F lies 0.86 Å from a 4-fold site of C, with 2 Si at 1.79 to 1.80 Å. The site of C that holds F is of kind 2 of 2, which has 4 Si at 1.89 Å in the perfect crystal."}, "primitive_cell_Å": ["3.0779 0.0000 0.0000", "-1.5390 2.6655 0.0000", "0.0000 0.0000 10.0772"], "supercell_matrix": [[0, 4, 0], [2, -1, -1], [-5, -2, 0]], "nearest_image_Å": 12.3}, "run_times": ["r²SCAN relaxation in VASP, with core levels and a triplet's single point, 2 runs (159 to 160 atoms): 620 to 634 s each on 16 vCPUs (AMD EPYC).", "r²SCAN relaxation of the perfect cell in VASP, with core levels and Bader charges (160 atoms): 369 s on 16 vCPUs (AMD EPYC).", "r²SCAN single point in VASP, and its Bader charges in critic2, 3 runs (159 to 160 atoms): 179 to 285 s each on 16 vCPUs (AMD EPYC, Intel Xeon).", "r²SCAN single points without a core hole and with each, in VASP, from a semilocal warm-up, 4 runs (159 to 160 atoms): 379 to 775 s each on 16 vCPUs (AMD EPYC).", "HSE06 single point without a core hole, in VASP, from a semilocal warm-up, 3 runs (159 to 160 atoms): 336 to 651 s each on 16 vCPUs (AMD EPYC, Intel Xeon).", "HSE06 single point with a core hole, in VASP, from a semilocal warm-up, 8 runs (159 to 160 atoms): 397 to 762 s each on 16 vCPUs (AMD EPYC).", "PBEsol single points without a core hole and with each, in VASP, from a semilocal warm-up, 4 runs (159 to 160 atoms): 191 to 268 s each on 16 vCPUs (AMD EPYC, Intel Xeon).", "PBEsol single point without a core hole, in VASP, from a semilocal warm-up (160 atoms): 72 s on 16 vCPUs (AMD EPYC)."]}